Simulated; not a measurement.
{"formula": "La4SbAs2P", "space_group": "P2/m", "property": "optical response and colour of a metal", "method": {"name": "r²SCAN+rVV10", "program": "dft", "known_error": "In our tests on 21 metals, its reflectance near 633 nm missed the measured one by 4 percentage points in the median, but by 19 to 28 in copper, TiN and AuAl₂, and in an earlier test by 38 in VN."}, "notes": ["The spectrum is that of independent particles, without local fields or spin–orbit coupling. The free electrons' damping isn't calculated, but taken as 0.1 eV. The transitions between bands are smeared by 0.1 eV, and their lifetimes, which would smooth peaks and dips, are left out.", "A reflectance is a flat surface's at normal incidence, and the colour is that of its mirror reflection in daylight. They and ε are means over polarisations. The film is free-standing and has that mean ε, and the sunlight is AM1.5G. The sphere is far smaller than the wavelength, and a value for a range is a mean over photon energy. The dip is the lowest clear local minimum from 390 to 750 nm, and its place is only rough.", "r²SCAN+rVV10 misplaces the f levels of La, so the transitions from or to them are unreliable."], "caution": "Some of these results are doubtful; see the notes after them.", "structure": {"cell": {"a": 7.636, "b": 4.404, "c": 7.649, "beta": 109.43}, "sites": [["La", "2m", 0.2511, 0, 0.7418], ["La", "2n", 0.2577, 0.5, 0.2615], ["Sb", "1a", 0, 0, 0], ["As", "1e", 0.5, 0.5, 0], ["As", "1g", 0.5, 0, 0.5], ["P", "1f", 0, 0.5, 0.5]], "relaxed_in": "r²SCAN+rVV10", "starting_structure": "a calculated one from the Alexandria database"}, "values": {"unscreened_plasma_energy_of_free_electrons_eV": null, "polarisation_of_plasmon_and_onset": "none, as they are those of the mean ε", "lowest_plasmon_eV": null, "interband_onset_eV": null, "reflectance_percent": {"450 nm": 36, "550 nm": 31, "633 nm": 34, "650 nm": 34}, "permittivity_at_633_nm": {"ε1": 7.7, "ε2": 8.5}, "dip_in_reflectance": {"wavelength_nm": 520, "reflectance_percent": 30}, "interband_ε2": {"0.5 eV": 9.2, "0.75 eV": 11, "1 eV": 10, "1.25 eV": 9.2, "1.5 eV": 9.3, "2 eV": 8.3, "3 eV": 9.4, "5 eV": 7.8}, "colour_CIELAB": {"L*": 63, "a*": 5, "b*": -5, "C*": 7}, "sunlight_absorbed_by_an_opaque_piece_percent": 64, "daylight_through_a_10_nm_film_percent": 47, "width_of_hyperbolic_range_eV": 0.0, "absorption_of_a_small_sphere_in_water_um2_per_um3": {"400 to 700 nm": 10, "700 to 1350 nm": 4.8}, "mean_interband_ε2_from_800_to_2500_nm": 10}, "ground_state": {"method": "r²SCAN+rVV10", "program": "dft", "energy_above_hull_meV_per_atom": 34, "magnetic_order": "none"}, "notes_on_the_results": {"notes": ["In this method it is a semimetal, whose few free carriers depend on how the Fermi level is smeared. Their plasma energy comes out about 0.6 eV, which is too rough to count as a value, and the plasmon gets none either.", "Up to 8 eV, the mean ε₂ of the transitions between bands has local peaks of 11 at 0.7 eV, 11 at 4.0 eV and 9.6 at 5.9 eV. It is already over 1 at 0.3 eV, the lowest energy that is looked at, so no onset is given.", "The absorption of a small sphere of it in water has no strong, clear peak between 0.5 and 5 eV, but rises to 46 μm² per μm³ by 5 eV. The sphere's plasmon needs ε₁ near −3.5 and a small ε₂.", "The remaining notes are on the crystal's structure and ground state.", "The ground state's bands, in r²SCAN+rVV10, touch or overlap only slightly, and that functional can close a real gap."]}, "run_times": {"this_property": ["r²SCAN+rVV10 single point with independent-particle optics (8 atoms, 250 k-points, 163 bands, k·p interpolation between the k-points): 52 s on 16 vCPUs (AMD EPYC)."]}}